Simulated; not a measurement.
{"formula": "PbReO4Cl", "space_group": "Pmn2_1", "property": "phonon spectrum", "method": {"name": "harmonic phonons by finite displacements in r²SCAN", "program": "The DFT code for the forces and phonopy 4.13 for the interpolation, with our own scripts for the force constants and sums", "known_error": "In our tests of r²SCAN on insulators without moments, the highest optical frequency at Γ, without any longitudinal shift, was typically 1.3% from the measured one (91 crystals) and the entropy at 298 K 1.2% (62), with nine in ten within about 6 and 4%, but one soft polar mode was 30% too low."}, "notes": ["The force constants are from frozen waves at 8 distinct wavevectors, on a superlattice that is at least 9 Å across.", "The LO–TO splitting is from Born charges and ε∞ found by perturbation theory with r²SCAN.", "The optical frequencies at Γ are without the shift of the longitudinal modes.", "The sums over the modes are given whether or not the crystal survives to each temperature, and leave out anharmonicity and thermal expansion.", "An instability between the calculated wavevectors could be missed, as could a weak one to a uniform strain.", "The Debye temperature is that of a Debye spectrum with the same mean frequency, and can lie far from the usual one, which rests on the sound waves.", "The dispersion's lines are in the reciprocal axes of the conventional cell, and run from Γ up to the wave that doubles the primitive cell. A point with * is interpolated, which is least sure for the lowest branches, and can make a real mode imaginary. At ζ = 0 the longitudinal modes have their shift for that direction. On a superlattice under 10 Å across, a low mode with * can be off by half or more, as one was in our test of HfVGe. Here the interpolation may well make the lowest modes too soft.", "Wavevectors q are in the reciprocal axes of the conventional cell.", "The vibrations are calculated without spin–orbit coupling, which can shift them with such heavy atoms.", "The remaining notes are on the crystal's structure and ground state.", "The gap in r²SCAN is typically 20 to 30% too narrow, by our tests.", "With spin–orbit coupling a gap in r²SCAN is usually too narrow, so it needn't be nearer the real one than the gap without."], "caution": "Some of these results are doubtful; see the notes after them.", "values": {"has_imaginary_modes": false, "highest_frequency_cm-1": 1021, "optical_frequencies_at_gamma_cm-1": [30, 43, 50, 54, 58, 69, 70, 74, 78, 84, 88, 104, 126, 130, 143, 162, 178, 178, 192, 202, 203, 298, 325, 325, 327, 336, 342, 348, 349, 352, 358, 867, 868, 904, 926, 936, 945, 1005, 1005], "highest_longitudinal_frequency_at_gamma_cm-1": 1007, "frequencies_at_zone_boundary_cm-1": {"q = (0, 1/2, 0)": [14, 26, 29, 30, 49, 50, 55, 56, 61, 69, 75, 90, 93, 96, 113, 120, 129, 147, 153, 178, 194, 194, 204, 218, 298, 325, 327, 327, 336, 342, 348, 349, 355, 358, 867, 868, 904, 935, 937, 991, 1005, 1005], "q = (0, 1/2, 1/2)": [26, 26, 42, 42, 53, 53, 61, 61, 71, 71, 82, 82, 88, 88, 103, 103, 118, 118, 128, 128, 135, 135, 181, 181, 311, 311, 312, 312, 327, 327, 373, 373, 377, 377, 874, 874, 907, 907, 954, 954, 1020, 1020], "q = (0, 0, 1/2)": [26, 26, 47, 47, 52, 52, 66, 66, 68, 68, 86, 86, 89, 89, 102, 102, 107, 107, 131, 131, 140, 140, 178, 178, 311, 311, 313, 313, 327, 327, 373, 373, 377, 377, 874, 874, 908, 908, 953, 953, 1020, 1020], "q = (1/2, 1/2, 1/2)": [27, 27, 38, 38, 52, 52, 57, 57, 73, 73, 82, 82, 93, 93, 105, 105, 118, 118, 148, 148, 162, 162, 186, 186, 299, 299, 307, 307, 321, 321, 372, 372, 375, 375, 895, 895, 902, 902, 943, 943, 1019, 1019], "q = (1/2, 0, 1/2)": [32, 32, 38, 38, 52, 52, 59, 59, 79, 79, 85, 85, 91, 91, 103, 103, 117, 117, 149, 149, 157, 157, 185, 185, 299, 299, 308, 308, 321, 321, 372, 372, 374, 374, 895, 895, 903, 903, 943, 943, 1019, 1019], "q = (1/2, 1/2, 0)": [35, 35, 44, 44, 45, 45, 58, 58, 84, 84, 87, 87, 111, 111, 131, 131, 142, 142, 169, 169, 186, 186, 205, 205, 308, 308, 327, 327, 338, 338, 345, 345, 351, 351, 889, 889, 928, 928, 942, 942, 1003, 1003], "q = (1/2, 0, 0)": [39, 39, 44, 44, 48, 48, 57, 57, 77, 77, 91, 91, 111, 111, 131, 131, 143, 143, 170, 170, 188, 188, 202, 202, 308, 308, 327, 327, 338, 338, 346, 346, 350, 350, 889, 889, 932, 932, 937, 937, 1003, 1003]}, "dispersion_cm-1": {"(ζ, 0, 0)": {"ζ = 0": [0, 0, 0, 30, 43, 54, 58, 67, 69, 74, 78, 84, 88, 104, 126, 130, 138, 143, 162, 178, 178, 192, 202, 205, 299, 325, 325, 327, 336, 342, 348, 349, 352, 358, 868, 904, 926, 935, 936, 945, 1005, 1005], "ζ = 1/4*": [19, 21, 36, 41, 47, 55, 56, 62, 77, 77, 83, 91, 102, 102, 121, 135, 142, 146, 165, 173, 188, 190, 192, 206, 305, 318, 325, 327, 335, 342, 344, 349, 350, 355, 874, 902, 929, 932, 936, 942, 1004, 1004], "ζ = 1/2": [39, 39, 44, 44, 48, 48, 57, 57, 77, 77, 91, 91, 111, 111, 131, 131, 143, 143, 170, 170, 188, 188, 202, 202, 308, 308, 327, 327, 338, 338, 346, 346, 350, 350, 889, 889, 932, 932, 937, 937, 1003, 1003]}, "(0, ζ, 0)": {"ζ = 0": [0, 0, 0, 30, 43, 50, 54, 68, 69, 70, 74, 84, 88, 104, 114, 127, 131, 143, 162, 178, 178, 202, 203, 218, 298, 325, 327, 328, 336, 342, 348, 349, 355, 358, 867, 868, 904, 936, 936, 991, 1005, 1005], "ζ = 1/4*": [10, 15, 26, 30, 38, 51, 57, 64, 65, 71, 72, 88, 89, 101, 114, 125, 128, 146, 157, 178, 185, 200, 204, 218, 298, 325, 327, 328, 336, 342, 348, 349, 355, 358, 867, 868, 904, 935, 937, 991, 1005, 1005], "ζ = 1/2": [14, 26, 29, 30, 49, 50, 55, 56, 61, 69, 75, 90, 93, 96, 113, 120, 129, 147, 153, 178, 194, 194, 204, 218, 298, 325, 327, 327, 336, 342, 348, 349, 355, 358, 867, 868, 904, 935, 937, 991, 1005, 1005]}, "(0, 0, ζ)": {"ζ = 0": [0, 0, 0, 30, 43, 50, 58, 58, 69, 70, 76, 78, 84, 101, 124, 126, 131, 143, 175, 178, 178, 192, 202, 203, 298, 325, 325, 328, 342, 344, 349, 352, 358, 361, 867, 868, 904, 926, 945, 974, 1005, 1007], "ζ = 1/4*": [24, 25, 30, 40, 50, 52, 54, 63, 68, 70, 75, 82, 87, 91, 120, 121, 122, 131, 148, 154, 164, 169, 183, 184, 302, 317, 319, 321, 338, 341, 361, 362, 368, 369, 870, 871, 905, 918, 947, 963, 1012, 1016], "ζ = 1/2": [26, 26, 47, 47, 52, 52, 66, 66, 68, 68, 86, 86, 89, 89, 102, 102, 107, 107, 131, 131, 140, 140, 178, 178, 311, 311, 313, 313, 327, 327, 373, 373, 377, 377, 874, 874, 908, 908, 953, 953, 1020, 1020]}}, "density_of_states": {"bin_width_cm-1": 100, "percent_of_modes": [32, 24, 1, 24, 0, 0, 0, 0, 5, 10, 5]}, "mean_frequency_cm-1": 316, "mean_frequency_by_element_cm-1": {"Pb": 57, "Re": 195, "O": 456, "Cl": 133}, "debye_temperature_of_the_mean_frequency_K": 606, "widest_gap_cm-1": 489, "branch_groups": [{"branches": 24, "range_cm-1": [0, 218], "kinetic_energy_percent": {"O": 31, "Pb": 25, "Cl": 25, "Re": 20}}, {"branches": 10, "range_cm-1": [298, 378], "kinetic_energy_percent": {"O": 93}}, {"branches": 6, "range_cm-1": [867, 991], "kinetic_energy_percent": {"O": 89, "Re": 11}}, {"branches": 2, "range_cm-1": [1003, 1021], "kinetic_energy_percent": {"O": 99}}], "zero_point_energy_meV_per_atom": 58.7, "vibrational_free_energy_meV_per_atom": {"50 K": 58, "100 K": 52, "200 K": 33, "298 K": 5, "600 K": -119, "1000 K": -337}, "vibrational_entropy_J_per_K_mol_atoms": {"50 K": 6.0, "100 K": 13.2, "200 K": 23.8, "298 K": 31.2, "600 K": 46.3, "1000 K": 58.4}, "isochoric_heat_capacity_J_per_K_mol_atoms": {"50 K": 8.0, "100 K": 12.9, "200 K": 17.5, "298 K": 19.8, "600 K": 23.0, "1000 K": 24.1}, "isochoric_specific_heat_at_298_K_J_per_g_K": 0.281, "mean_on_site_force_constant_N_per_m": {"Pb": 55, "Re": 1241, "O": 302, "Cl": 41}, "rms_displacement_along_one_axis_at_298_K_Å": null, "rms_displacement_along_one_axis_at_0_K_Å": null, "rms_displacement_by_axis_at_298_K_Å": null}, "structure": {"cell": {"a": 5.718, "b": 9.446, "c": 4.516}, "sites": [["Pb", "2a", 0, 0.1774, 0], ["Re", "2a", 0, 0.6301, 0.0079], ["O", "2a", 0, 0.4559, 0.8926], ["O", "2a", 0, 0.6291, 0.3868], ["O", "4b", 0.2483, 0.2807, 0.3981], ["Cl", "2a", 0, 0.9632, 0.4337]], "relaxed_in": "r²SCAN", "starting_structure": "a measured one from the Crystallography Open Database"}, "ground_state": {"method": "r²SCAN", "program": "dft", "energy_above_hull_meV_per_atom": 0, "magnetic_order": "none"}, "notes_on_the_results": {"notes": ["No mode is imaginary at the wavevectors that were calculated. Between them the interpolation dips to 9i cm⁻¹ in a few modes, which is probably its own error. Calculated directly at q = (1/8, 0, 1/8), where it gave 9i, the lowest mode is 17 cm⁻¹.", "The zone's boundary is listed only where a wave doubles the cell. The softest mode there has 57% of its kinetic energy on Pb, 32% on Re and 11% on O, and moves the atoms mostly along a. Pb moves furthest.", "The displacements are unsettled and may be far off, and the sums at 50 to 200 K are less sure than the rest, since they rest on the longest waves, which the interpolation makes too soft."]}, "run_times": {"this_property": ["r²SCAN single point, 28 runs (14 atoms): from 16 s (48 k-points) to 23 s (64 k-points) on 4 vCPUs (AMD EPYC), summing to 9.5 min.", "r²SCAN single point, 104 runs: from 12 s (28 atoms, 24 k-points) to 67 s (112 atoms, 8 k-points) on 16 vCPUs, summing to 40 min.", "r²SCAN DFPT permittivity and Born charges with their ground state (14 atoms, 40 k-points, further k-points of its own for the field's response): 14 s on 16 vCPUs (AMD EPYC).", "phonopy, phonon spectrum and thermal properties from given force constants (14 atoms): 3 s on 4 vCPUs (AMD EPYC).", "phonopy, phonon density of states from given force constants (14 atoms): 2 s on 4 vCPUs (AMD EPYC).", "phonopy, phonon dispersion from given force constants (14 atoms): 2 s on 4 vCPUs (AMD EPYC).", "Together these used 11 vCPU-hours."]}}